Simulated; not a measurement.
{"property": "adsorption energy", "adsorbate": "NH3", "adsorbate_name": "ammonia", "adsorbate_formula": "H3N", "surface": "bare CoSi₂(111), ending in a Si–Co–Si trilayer", "series": ["Adsorption of the hydrides of C, N, O and F on bare CoSi₂(111), ending in a Si–Co–Si trilayer, changing the element", "Adsorption of the hydrides of group 15 on bare CoSi₂(111), ending in a Si–Co–Si trilayer, changing the element", "Adsorption of ammonia and the methylamines on bare CoSi₂(111), ending in a Si–Co–Si trilayer, changing the number of methyl groups", "Adsorption of ammonia and the primary amines, RNH2, on bare CoSi₂(111), ending in a Si–Co–Si trilayer, changing the group R", "Adsorption of NHx on bare CoSi₂(111), ending in a Si–Co–Si trilayer, changing the number of H", "Adsorption of NH3 on bare silicides and aluminides, changing the compound"], "definition": "The energy of the slab with one adsorbate, less those of the relaxed clean slab and the free adsorbate, so that a negative one means binding. It has no zero-point, thermal or spin–orbit term.", "method": "Plane-wave PAW DFT, with a dipole correction and Gaussian smearing of 0.2 eV, extrapolated to none. r²SCAN+rVV10 relaxed the slabs at a cutoff of 570 eV with a shifted 3×3 mesh. rev-vdW-DF2, vdW-DF2 and RPBE each relaxed the lowest structure and its references again, with no search of its own (so a looser form may be lower in it) and with the slab scaled to its own lattice, at 510 eV (570 for vdW-DF2). The free adsorbate is in a box, at Γ with 0.01 eV of smearing. The DFT code's cutoffs are the middle of a smooth edge, and its single points have its search for lower electronic states. The slab's runs have no spin.", "slab": "The slab was cut from the bulk crystal, with 3 Si–Co–Si trilayers. The lowest is held at the bulk's places. Its cell has 54 Si and 27 Co, and one adsorbate on one side, which is 0.91 per nm².", "search": "The learned potential PET-MAD with D3 and another learned potential proposed poses from 208 starts and 48 further moves. DFT took a few steps in 6 trials, and went on to relax 2. The search was for the whole molecule, and didn't look for its reactions, whose products may lie much lower. Starts were put in contact, so a barrier may lie between the gas and a structure here.", "known_errors": "This sort of face wasn't checked against measurements. On others r²SCAN+rVV10 mostly bound small adsorbates too strongly, with mean errors of 23% for atoms, radicals and CO on bare metals, 31% for other molecules there and 41% on bare conducting compounds. Against the RPA on its own structures, on Cu, Ru, Mo and TiN, r²SCAN+rVV10 bound molecules more strongly by 0.42 eV on average (44%, in 38 cases), and atoms and radicals by 0.45 eV (12%, in 17). rev-vdW-DF2 did so by 21% and 13%. In 70 random cases, two searches that were at least as thorough as this one differed by over 0.05 eV in five (by up to 1.2 eV, or about 50%), and in a sixth only one of them found a minimum with the molecule whole. So a lower structure is missed in a few per cent or more. In 25 cases, 1.3 to 2 times the area moved the energy by 0.02 eV on average (1%), and 0.19 at most. On ten metallic faces two more held layers moved CO's and O's energies by 0.06 eV on average (2%), and by 0.13 at most.", "adsorption_energy_eV": {"r²SCAN+rVV10": -1.19, "rev-vdW-DF2": -0.97, "vdW-DF2": -0.53, "RPBE": -0.6}, "agreement": "The 4 functionals agree on the sign. They span 0.66 eV, or 55% of r²SCAN+rVV10's value.", "log10_of_the_desorption_rate_per_s": {"about": "Only an estimate, which takes the binding energy for the barrier. Its prefactor of 1e15 per second is assumed, and could be off by two or three powers of ten. Each 0.1 eV of error in the energy is about another, and r²SCAN+rVV10 mostly binds too strongly, so the true rate is probably higher, and may lie outside the range. A reaction may come first.", "150 °C": {"r²SCAN+rVV10": 1, "range_over_the_functionals": [1, 9]}, "300 °C": {"r²SCAN+rVV10": 5, "range_over_the_functionals": [5, 10]}}, "in_r²SCAN+rVV10": {"geometry": {"about": "A bond here is a distance within 0.4 Å of the sum of two covalent radii, or 0.3 Å with H.", "binding": "Its N is bonded to 1 Si of the surface.", "bonds_to_the_surface": {"adsorbate N (which had bonds to 3 H) to surface Si": {"ang": [1.95], "bond_index_ICOBI": [0.52]}}, "height_of_its_lowest_N_over_the_outermost_Si_ang": 1.84, "its_most_changed_bonds_free_and_adsorbed_ang": {"N–H": [[1.013, 1.02], [1.013, 1.019], [1.013, 1.019]]}, "angles_free_and_adsorbed_deg": {"at its bonded N": [[106.4, 106.5, 106.5], [109.0, 109.1, 109.1]]}, "largest_move_in_the_slab_but_for_H_ang": {"Si": 0.13}, "shortest_distance_to_its_periodic_images_ang": 9.6}, "parts_of_the_energy_eV": {"straining_the_slab": 0.06, "straining_the_adsorbate": 0.02, "joining_the_two_in_those_shapes": -1.27}, "rVV10's_term_within_the_whole_eV": -0.16, "bader_charges_e": {"net_on_the_adsorbate's_atoms": 0.02, "at_its_closest_bonds_before_and_after": {"adsorbate N (which had bonds to 3 H)": [-1.05, -1.29], "surface Si": [0.41, 0.84]}}, "dipole_of_the_free_adsorbate_debye": 1.5, "work_function_clean_and_covered_eV": [5.33, 4.21], "vibrations": {"about": "Harmonic and unscaled. The slab is fixed but for atoms bonded to the adsorbate (unless 6.5 or more times as heavy as their partner), so some modes are partly the slab's. The zero-point change is with all of it fixed. The adsorbed list has only modes with over 12% of their kinetic energy on the adsorbate. Modes against the surface are rough, and those under 100 cm⁻¹ aren't listed.", "free_per_cm": [3594, 3594, 3467, 1668, 1667, 1039], "adsorbed_per_cm": [3501, 3500, 3376, 1609, 1607, 1286, 742, 741, 499, 199, 161], "change_of_zero_point_energy_on_adsorption_eV": 0.13}, "other_relaxed_structures": [{"binding": "Its N is bonded to 1 Co of the surface.", "closest_bonds": ["adsorbate N (which had bonds to 3 H) to surface Co, 2.07 Å"], "energy_from_the_same_zero_eV": -0.87}], "structure": {"about": "In Å, from the slab's nearest atom, with z along the outward normal.", "cell_ang": [[11.259, 0.0, 0.0], [-5.629, 9.75, 0.0], [0.0, 0.0, 25.0]], "adsorbate": ["N -0.01 -0.01 1.95", "H -0.01 0.95 2.30", "H -0.84 -0.49 2.29", "H 0.82 -0.49 2.29"], "nearest_atoms_of_the_slab": ["Si 0.00 0.00 0.00", "Co 0.00 -2.18 -0.62", "Co -1.88 1.09 -0.63", "Co 1.89 1.09 -0.62", "Si -1.86 -3.25 0.11", "Si -3.75 0.01 0.10", "Si 1.86 -3.25 0.10", "Si -1.89 3.24 0.10", "Si 3.75 0.01 0.11", "Si 1.89 3.24 0.11", "Si -1.89 -1.10 -1.31", "Si 1.90 -1.10 -1.31", "Si 0.00 2.19 -1.31"]}}, "as_the_other_functionals_relaxed_it": {"rev-vdW-DF2": {"lattice_longer_by_percent": 0.8, "bond_from_its_N_to_Si_ang": 1.98}, "vdW-DF2": {"lattice_longer_by_percent": 3.1, "bond_from_its_N_to_Si_ang": 2.07}, "RPBE": {"lattice_longer_by_percent": 1.6, "bond_from_its_N_to_Si_ang": 2.02}}, "orbital_levels_from_the_vacuum_eV": {"about": "An empty level within 1.2 eV of the vacuum is left out.", "r²SCAN+rVV10": {"free_adsorbate": {"highest_filled": -6.49}}}, "runs_below": "They are those on the slab with its adsorbate, and any that ran out of memory. The references' had like inputs, and are left out with their warnings. The first steps were stopped after six on purpose, which the DFT code can call a failure.", "run_times": ["relaxations with a learned potential, and not DFT (85 atoms): 11 s on one shared H100.", "search for poses with the learned potential PET-MAD-S 1.6.0 and D3 (85 atoms): 705 s on 16 vCPUs (AMD EPYC).", "r²SCAN+rVV10 first steps from several poses in the DFT code, 2 runs (85 atoms): 683 to 948 s each on 8 vCPUs (AMD EPYC).", "r²SCAN+rVV10 forces at displaced structures, for vibrations, in the DFT code (85 atoms): 2,759 s on 8 vCPUs (AMD EPYC).", "r²SCAN+rVV10 single point, 2 runs (85 atoms): 281 to 811 s each on 8 vCPUs (AMD EPYC).", "rev-vdW-DF2 relaxation (85 atoms): 244 s on 8 vCPUs (AMD EPYC).", "rev-vdW-DF2 single point (85 atoms): 97 s on 8 vCPUs (AMD EPYC).", "vdW-DF2 relaxation (85 atoms): 208 s on 8 vCPUs (AMD EPYC).", "vdW-DF2 single point (85 atoms): 103 s on 8 vCPUs (AMD EPYC).", "RPBE relaxation (85 atoms): 206 s on 8 vCPUs (AMD EPYC).", "RPBE single point (85 atoms): 71 s on 8 vCPUs (AMD EPYC)."]}